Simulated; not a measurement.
{"formula": "Sc8AuGa2", "space_group": "C2/m", "property": "relaxed structure and formation energy", "method": {"name": "r²SCAN", "program": "dft", "known_error": "On alloys and other crystals with few anions or none in our tests, it missed measured formation enthalpies by 0.05 eV per atom and volumes by 1.5% on average. Its competing phases and elements may have used any of our builds. Put on one zero, their energies agreed within 0.13 meV per atom in nine of ten, but about one magnetic run in fifty ended in another state."}, "notes": ["A learned potential took the relaxation's first steps, and DFT finished it. No distortion of lower symmetry was looked for, except any that an order of spins or orbitals brings, so the crystal may be unstable against one.", "The values with spin–orbit coupling rest on a further run, with no atom moved and the spins started along c. All the others leave it out.", "The hull is built from a list of measured and predicted phases of these elements, in the same method. Most of those were relaxed by a learned potential and then loosely by DFT, which in a few left the potential's cell as it was.", "In our tests the cohesive energies of 22 transition metals missed by 0.4 eV per atom on average, and a compound carries its elements' errors in proportion.", "The states at the Fermi level are averaged over about 0.1 eV.", "A label such as Sc1 counts that element's sites, in the structure's order.", "The formation energy is relative to hcp Sc (ferromagnetic in r²SCAN, unlike the real metal; the moments lower that metal by about 40 meV per Sc atom), fcc Au and α-Ga.", "Our list of phases has no other structure of this formula, so none was compared."], "caution": "Some of these results are doubtful; see the notes after them.", "values": {"formation_energy_eV_per_atom": -0.395, "energy_above_hull_meV_per_atom": 96, "cohesive_energy_eV_per_atom": 4.15, "band_gap_eV": 0.0, "states_at_fermi_level_per_eV_per_atom": 0.71, "unenhanced_sommerfeld_coefficient_mJ_per_K2_per_mol_of_atoms": 1.68, "density_g_per_cm3": 4.78, "volume_Å3_per_atom": 22.0, "magnetic_order": "antiferromagnetic", "kind_of_order_is_decided_in_this_method": true, "net_moment_μB_per_formula_unit": 0.0, "formation_energy_with_spin_orbit_eV_per_atom": -0.405, "band_gap_with_spin_orbit_eV": 0.0, "states_at_fermi_level_with_spin_orbit_per_eV_per_atom": 0.73, "dimensions_of_bonding": 3, "is_polar": false, "nearest_neighbours_Å": {"Sc–Au": 2.79, "Sc–Ga": 2.8}, "neighbours": {"Sc1": "1 Au at 2.99 Å, 2 Ga at 3.05 Å and 10 Sc at 3.13 to 3.54 Å", "Sc2": "1 Au at 2.79 Å, 3 Ga at 2.84 Å and 7 Sc at 3.12 to 3.54 Å", "Sc3": "3 Ga (1 at 2.80 and 2 at 3.01 Å) and 8 Sc at 3.12 to 3.35 Å", "Sc4": "2 Au at 2.81 Å, 1 Ga at 2.81 Å and 8 Sc at 3.18 to 3.38 Å", "Au": "8 Sc (2 at 2.79, 4 at 2.81 and 2 at 2.99 Å) [cube]", "Ga": "9 Sc at 2.80 to 3.05 Å"}, "lowest_mixture_of_other_formulas": [{"formula": "Sc2Ga", "space_group": "P6_3/mmc", "share_of_atoms": 0.545, "formation_energy_eV_per_atom": -0.543, "structure_is_by_analogy": true}, {"formula": "Sc2Au", "space_group": "Pnma", "share_of_atoms": 0.273, "formation_energy_eV_per_atom": -0.715, "structure_is_from": "the Materials Project"}, {"formula": "Sc", "share_of_atoms": 0.182}], "energy_above_that_mixture_meV_per_atom": 96}, "structure": {"cell": {"a": 17.231, "b": 4.607, "c": 6.292, "beta": 104.27}, "sites": [["Sc", "4i", 0.0933, 0, 0.4681], ["Sc", "4i", 0.16, 0, 0.9784], ["Sc", "4i", 0.2893, 0, 0.6822], ["Sc", "4i", 0.4762, 0, 0.2305], ["Au", "2a", 0, 0, 0], ["Ga", "4i", 0.3161, 0, 0.2613]], "relaxed_in": "r²SCAN", "before_relaxation": {"source": "a calculated one from the Alexandria database", "space_group": "C2/m", "cell": {"a": 17.141, "b": 4.654, "c": 6.218, "beta": 101.74}, "sites": [["Sc", "4i", 0.0927, 0, 0.4729], ["Sc", "4i", 0.1593, 0, 0.9832], ["Sc", "4i", 0.2915, 0, 0.6837], ["Sc", "4i", 0.4784, 0, 0.2374], ["Au", "2a", 0, 0, 0], ["Ga", "4i", 0.3137, 0, 0.2483]]}}, "notes_on_the_results": {"notes": ["DFT often gives a metal weak moments that the real one lacks, so this one's may not be real."]}, "run_times": {"relaxation_and_ground_state": ["The learned potential PET-MAD, first guess at the structure, which DFT may not use (11 atoms): 10 s on 4 vCPUs (AMD EPYC).", "r²SCAN single point, 2 runs (11 atoms): 17 s (144 k-points, light settings) and 25 s (36 k-points, spin-polarised) on 4 vCPUs (AMD EPYC).", "r²SCAN single point, 18 runs (spin-polarised): from 13 s (11 atoms, 144 k-points, light settings) to 2.6 min (22 atoms, 98 k-points, light settings) on 16 vCPUs (AMD EPYC), summing to 18 min.", "r²SCAN relaxation, 2 runs (spin-polarised): 1.9 min (11 atoms, 196 k-points, 9 steps) and 2.3 min (22 atoms, 80 k-points, 7 steps) on 16 vCPUs (AMD EPYC).", "r²SCAN single point with band energies (22 atoms, 192 k-points, bands at 161 k-points, spin-polarised): 2.3 min on 16 vCPUs (AMD EPYC).", "r²SCAN single point with density of states (22 atoms, 50 k-points, 400-point k-mesh for the density of states, spin-polarised): 75 s on 16 vCPUs (AMD EPYC).", "r²SCAN+SOC single point with density of states (22 atoms, 50 k-points, 400-point k-mesh for the density of states): 3.6 min on 16 vCPUs (AMD EPYC).", "Together these used 8.0 vCPU-hours."]}}